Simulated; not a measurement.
{"formula": "CuSc0.5Ga0.5O2", "space_group": "R-3m", "property": "random alloy", "of": {"alloy": "CuSc1-xGaxO2", "x": 0.5}, "method": {"name": "r²SCAN on a special quasirandom cell of 120 atoms, at 0 K and without the entropy of mixing; the gap is HSE06's without spin–orbit coupling, self-consistent on one k-point, plus what a dense mesh adds in the end members, and with degenerate band edges averaged", "program": "The DFT code, and icet 4.0 for the arrangement", "known_error": "In our tests on 80 compounds of Cu or Ag, HSE06 missed the measured gap by 0.35 eV on average, and was usually too narrow; in 15 alloys, mostly of tetrahedral semiconductors, its bowing was 0.2 eV off on average."}, "notes": ["The distances are means over each shared site's 6 nearest atoms.", "r²SCAN binds monovalent Cu in oxides too weakly against divalent Cu and the metal, by about 0.1 eV for each Cu atom in our test against measurement. So it makes Cu₂O unstable against CuO and Cu, though the real one is stable.", "Coordinates of k are in the reciprocal axes of the conventional cell."], "structure": {"cell": {"a": 3.093, "c": 17.091}, "sites": [["Cu", "3a", 0, 0, 0], [{"Sc": 0.5, "Ga": 0.5}, "3b", 0, 0, 0.5], ["O", "6c", 0, 0, 0.1073]], "relaxed_in": "r²SCAN", "starting_structure": "one between the relaxed CuScO2 and CuGaO2, both begun in the structure of CuScO2, which is a measured one from the Crystallography Open Database"}, "values": {"band_gap_eV": 3.08, "band_gap_with_spin_orbit_eV": 3.07, "gap_type": "indirect", "valence_top_at": "near k = (0.32, 0.33, 0.34)", "conduction_bottom_at": "Γ", "least_direct_gap_at_the_points_calculated_eV": 3.82, "bowing_at_this_x_eV": 0.82, "end_members_gaps_in_this_structure_eV": {"CuScO2": 3.6, "CuGaO2": 2.45}, "mixing_energy_meV_per_atom": 27.9, "interaction_parameter_eV_per_shared_site": 0.447, "formation_energy_eV_per_atom": -2.023, "density_g_per_cm3": 5.38, "volume_Å3_per_atom": 11.8, "volume_above_vegards_law_percent": 0.1, "mean_nearest_neighbour_distances_Å": {"Sc–O": 2.11, "Ga–O": 2.0}}, "ground_state": {"method": "r²SCAN", "program": "dft", "energy_above_hull_meV_per_atom": 34}, "notes_on_the_results": {"notes": ["The bowing is of the gap from near k = (0.32, 0.33, 0.34) to Γ, which is 4.08 eV in CuScO2 and 2.49 in CuGaO2.", "Among measured and predicted phases the hull is of CuGaO2 (R-3m), Sc2O3 (Ia-3), CuO (C2/c) and Cu, and lies 6 meV per atom below the end members in this structure, from which the mixing energy is taken.", "The structure is the supercell's average, in CuScO2's symmetry, and the atoms lie up to 0.17 Å from its sites. A learned potential took the relaxation's first steps, and DFT finished it.", "The formation energy is relative to fcc Cu, α-Ga, hcp Sc (ferromagnetic in r²SCAN, unlike the real metal; the moments lower that metal by about 40 meV per Sc atom) and O₂ molecules.", "Another structure of this formula, one from OQMD in space group P-3m1, lies 4 meV per atom above the crystal, which counts as a tie, and has nearly the same volume."]}, "run_times": {"this_property": ["r²SCAN single point, 2 runs (4 atoms): 4 s (196 k-points, spin-polarised) and 4 s (864 k-points) on 4 vCPUs (AMD EPYC).", "r²SCAN relaxation (4 atoms, 196 k-points, 5 steps): 4 s on 4 vCPUs (AMD EPYC).", "r²SCAN single point with band energies, 3 runs (4 atoms, 196 k-points): from 3 s (bands at 31 k-points) to 4 s (bands at 150 k-points) on 4 vCPUs (AMD EPYC), summing to 10 s.", "The learned potential PET-MAD, first guess at the structure, which DFT may not use (4 atoms): 11 s on 4 vCPUs (AMD EPYC).", "r²SCAN single point, 5 runs (4 atoms): from 5 s (256 k-points, spin-polarised) to 7 s (240 k-points) on 4 vCPUs (AMD EPYC), summing to 30 s.", "r²SCAN relaxation, 3 runs (4 atoms): from 5 s (196 k-points, 2 steps) to 7 s (256 k-points, 5 steps) on 4 vCPUs (AMD EPYC), summing to 18 s.", "r²SCAN relaxation (120 atoms, 2×2×2 k-mesh, 4 steps): 93 s on 16 vCPUs (AMD EPYC).", "r²SCAN single point with band energies, 4 runs (4 atoms): from 4 s (256 k-points, bands at 25 k-points) to 7 s (256 k-points, bands at 155 k-points) on 4 vCPUs (AMD EPYC), summing to 21 s.", "r²SCAN single point with band energies (120 atoms, 1 k-point, bands at 25 k-points): 3.0 min on 16 vCPUs (AMD EPYC).", "The learned potential PET-MAD, relaxations of the shaken end members, with the choice of their supercell (120 atoms): 66 s on 4 vCPUs (AMD EPYC).", "HSE06 single point with band energies, 4 runs (4 atoms, bands at 7 k-points): from 8 s (30 k-points) to 15 s (432 k-points) on 16 vCPUs (AMD EPYC), summing to 44 s.", "icet and the learned potential PET-MAD, search for a special quasirandom structure, and its relaxation to start DFT from (120 atoms): 63 s on 4 vCPUs (AMD EPYC).", "r²SCAN+SOC single point with band energies, 2 runs (4 atoms, 30 k-points, bands at 7 k-points): 6 to 7 s each on 4 vCPUs (AMD EPYC).", "HSE06 single point with unfolded bands (120 atoms, 1 k-point, bands at 6 k-points): 78 min on 16 vCPUs (AMD EPYC).", "Together these used 23 vCPU-hours.", "Its runs, timed or not, include those on its pure end members."]}}